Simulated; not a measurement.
{"formula": "Ba2ZnHfS5", "space_group": "Cmc2_1", "property": "electric field gradients and quadrupole couplings", "method": {"name": "r²SCAN+rVV10", "program": "dft", "known_error": "In our tests on 74 crystals, 83 quadrupole couplings of various elements lay typically 10% from the measured ones, and within 25% four times in five, though small ones can be far off."}, "notes": ["The gradients are for atoms at rest. Vzz is the tensor's principal value of largest size. A coupling is the size of eQVzz/h, for the isotope's tabulated quadrupole moment Q (Stone, IAEA, INDC(NDS)-0833, 2021). A site's number counts its element's sites in the structure's order.", "Spin–orbit coupling is left out, which can move the gradients at and beside Hf. In our tests it moved some heavy elements' by next to nothing, and Bi's in Bi₂Se₃ by over half.", "The remaining notes are on the crystal's structure and ground state.", "The gap in r²SCAN+rVV10 is typically 20 to 30% too narrow, by our tests."], "caution": "Some of these results are doubtful; see the notes after them.", "structure": {"cell": {"a": 3.94, "b": 17.849, "c": 12.592}, "sites": [["Ba", "4a", 0, 0.1128, 0], ["Ba", "4a", 0, 0.1273, 0.3781], ["Zn", "4a", 0, 0.443, 0.2429], ["Hf", "4a", 0, 0.2086, 0.6736], ["S", "4a", 0, 0.0627, 0.6437], ["S", "4a", 0, 0.2881, 0.0408], ["S", "4a", 0, 0.3063, 0.3105], ["S", "4a", 0, 0.3457, 0.6857], ["S", "4a", 0, 0.499, 0.4028]], "relaxed_in": "r²SCAN+rVV10", "starting_structure": "a calculated one from the Alexandria database"}, "values": {"sites": {"Ba1": {"Vzz_1e21_V_per_m2": -12.1, "asymmetry": 0.42, "isotope": "137Ba", "quadrupole_coupling_size_MHz": 69.3, "highest_NQR_line_MHz": 35.6}, "Ba2": {"Vzz_1e21_V_per_m2": -4.07, "asymmetry": 0.66, "isotope": "137Ba", "quadrupole_coupling_size_MHz": 23.2, "highest_NQR_line_MHz": 12.4}, "Zn": {"Vzz_1e21_V_per_m2": 8.37, "asymmetry": 0.35, "Vzz_axis": "at 85° to its shortest bond (to S)", "isotope": "67Zn", "quadrupole_coupling_size_MHz": 24.7, "highest_NQR_line_MHz": 7.24}, "Hf": {"Vzz_1e21_V_per_m2": -17.1, "asymmetry": 0.58, "isotope": "177Hf", "quadrupole_coupling_size_MHz": 1391, "highest_NQR_line_MHz": 288}, "S1": {"Vzz_1e21_V_per_m2": 4.75, "asymmetry": 0.19, "isotope": "33S", "quadrupole_coupling_size_MHz": 7.97, "highest_NQR_line_MHz": 4.01}, "S2": {"Vzz_1e21_V_per_m2": -4.46, "asymmetry": 0.86, "isotope": "33S", "quadrupole_coupling_size_MHz": 7.48, "highest_NQR_line_MHz": 4.17}, "S3": {"Vzz_1e21_V_per_m2": 2.45, "asymmetry": 0.86, "isotope": "33S", "quadrupole_coupling_size_MHz": 4.12, "highest_NQR_line_MHz": 2.3}, "S4": {"Vzz_1e21_V_per_m2": 1.45, "asymmetry": 0.87, "isotope": "33S", "quadrupole_coupling_size_MHz": 2.43, "highest_NQR_line_MHz": 1.36}, "S5": {"Vzz_1e21_V_per_m2": 7.47, "asymmetry": 0.34, "isotope": "33S", "quadrupole_coupling_size_MHz": 12.5, "highest_NQR_line_MHz": 6.39}}}, "ground_state": {"method": "r²SCAN+rVV10", "program": "dft", "energy_above_hull_meV_per_atom": 33, "magnetic_order": "none"}, "notes_on_the_results": {"notes": ["Where the asymmetry is near 1, Vzz's sign and axis say little."]}, "run_times": {"this_property": ["r²SCAN+rVV10 single point with electric field gradients (18 atoms, 120 k-points): 21 s on 16 vCPUs (AMD EPYC)."]}}